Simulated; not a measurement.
{"formula": "K3LiTe2", "space_group": "Ibam", "property": "relaxed structure and formation energy", "method": {"name": "r²SCAN+rVV10", "program": "dft"}, "notes": ["A learned potential took the relaxation's first steps, and DFT finished it. No distortion of lower symmetry was looked for, except any that an order of spins or orbitals brings, so the crystal may be unstable against one.", "The values with spin–orbit coupling rest on a further run, with no atom moved. All the others leave it out.", "The hull is built from a list of measured and predicted phases of these elements, in the same method. Most of those were relaxed by a learned potential and then loosely by DFT, which in a few left the potential's cell as it was.", "A label such as K1 counts that element's sites, in the structure's order.", "The formation energy is relative to bcc K, bcc Li and trigonal Te.", "Our list of phases has no other structure of this formula, so none was compared.", "The gap in r²SCAN+rVV10 is typically 20 to 30% too narrow, by our tests.", "With spin–orbit coupling a gap in r²SCAN+rVV10 is usually too narrow, so it needn't be nearer the real one than the gap without."], "values": {"formation_energy_eV_per_atom": -1.178, "energy_above_hull_meV_per_atom": 54, "cohesive_energy_eV_per_atom": 2.74, "band_gap_eV": 2.44, "gap_is_direct": true, "least_direct_gap_eV": 2.44, "density_g_per_cm3": 2.87, "volume_Å3_per_atom": 36.6, "magnetic_order": "none", "formation_energy_with_spin_orbit_eV_per_atom": -1.172, "band_gap_with_spin_orbit_eV": 2.26, "least_direct_gap_with_spin_orbit_eV": 2.26, "dimensions_of_bonding": 3, "is_polar": false, "nearest_neighbours_Å": {"Li–Te": 2.91, "K–Te": 3.4}, "neighbours": {"K1": "4 Te at 3.40 Å [KTe₄, with angles of 88, 118 and 125°]", "K2": "4 Te (1 at 3.43, 1 at 3.46 and 2 at 3.67 Å) and 2 Li at 3.52 Å [KTe₄, with angles of 87, 105, 122 and 147°; 1 more Te at 4.18 Å]", "Li": "4 Te at 2.91 Å [LiTe₄ tetrahedron, angles 105 to 115°]", "Te": "2 Li at 2.91 Å (75° apart) and 6 K at 3.40 to 3.67 Å"}, "shortest_distances_of_other_pairs_Å": {"K–K": 3.52, "Li–Li": 3.52}, "lowest_mixture_of_other_formulas": [{"formula": "K2Te", "space_group": "Fm-3m", "share_of_atoms": 0.5, "formation_energy_eV_per_atom": -1.205, "structure_is_from": "the Materials Project"}, {"formula": "KLiTe", "space_group": "P4/nmm", "share_of_atoms": 0.5, "formation_energy_eV_per_atom": -1.26, "structure_is_from": "the Materials Project"}], "energy_above_that_mixture_meV_per_atom": 54}, "structure": {"cell": {"a": 8.283, "b": 15.058, "c": 7.042}, "sites": [["K", "4a", 0, 0, 0.25], ["K", "8j", 0.19, 0.3267, 0], ["Li", "4b", 0.5, 0, 0.25], ["Te", "8j", 0.2051, 0.6044, 0]], "relaxed_in": "r²SCAN+rVV10", "before_relaxation": {"source": "a calculated one from the Alexandria database", "space_group": "Ibam", "cell": {"a": 8.485, "b": 15.131, "c": 7.124}, "sites": [["K", "4a", 0, 0, 0.25], ["K", "8j", 0.1809, 0.3249, 0], ["Li", "4b", 0.5, 0, 0.25], ["Te", "8j", 0.2043, 0.6027, 0]]}}, "notes_on_the_results": {"notes": ["Through its 4 Te, Li shares edges with 2 Li. That count leaves out K.", "No moments survive from a start with parallel spins.", "The band gap is direct, at Γ."], "on_the_method": {"known_error": "On compounds with a large volume per atom in our tests, it missed measured formation enthalpies by 0.06 eV per atom and volumes by 1.7% on average. Its competing phases and elements may have used any of our builds. Put on one zero, their energies agreed within 0.13 meV per atom in nine of ten, but about one magnetic run in fifty ended in another state."}}, "run_times": {"relaxation_and_ground_state": ["The learned potential PET-MAD, first guess at the structure, which DFT may not use (12 atoms): 14 s on 4 vCPUs (Intel Xeon).", "r²SCAN+rVV10 single point, 2 runs (12 atoms): 13 s (16 k-points) and 32 s (24 k-points, spin-polarised) on 4 vCPUs (Intel Xeon).", "r²SCAN+rVV10 relaxation, 2 runs (12 atoms): 10 s (24 k-points, 6 steps) and 16 s (96 k-points, 2 steps) on 16 vCPUs (Intel Xeon).", "r²SCAN+rVV10 single point with band energies (12 atoms, 24 k-points, bands at 58 k-points): 11 s on 16 vCPUs (Intel Xeon).", "r²SCAN+rVV10 single point with band energies (12 atoms, 24 k-points, bands at 4 k-points): 15 s on 4 vCPUs (Intel Xeon).", "r²SCAN+rVV10+SOC single point with band energies, 2 runs (12 atoms, 16 k-points): 10 s (bands at 10 k-points) and 19 s (with a search for the band edges over many further k-points) on 16 vCPUs (Intel Xeon).", "Together these used 23 vCPU-minutes."]}}